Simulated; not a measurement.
{"formula": "V4MnRh5", "space_group": "P4/mmm", "property": "plasma frequency and Fermi velocity", "method": {"name": "r²SCAN", "program": "The DFT code and BoltzTraP2 26.3.1", "known_error": "In our tests on 28 metals, its plasma frequencies missed the measured ones by 13% in the median and were mostly too high, most of all in the magnets Fe and FeSn, at 1.7 and 2.6 times the measured."}, "notes": ["BoltzTraP2 interpolated the bands from 3582 irreducible k-points. The sums over the Fermi surface are at 300 K, without spin–orbit coupling. The plasma frequency is Drude's, unscreened. All electrons are taken to have one mean free path λ, which isn't calculated. Correlations that make electrons heavier are left out.", "These are the figures of the magnetic order that is given, and can change much with that order.", "The remaining notes are on the crystal's structure and ground state.", "r²SCAN can give a metal moments that are too large, or that the real one lacks, and can choose the wrong order."], "structure": {"cell": {"a": 2.776, "c": 17.772}, "sites": [["V", "2g", 0, 0, 0.1989], ["V", "2g", 0, 0, 0.3996], ["Mn", "1a", 0, 0, 0], ["Rh", "1d", 0.5, 0.5, 0.5], ["Rh", "2h", 0.5, 0.5, 0.1054], ["Rh", "2h", 0.5, 0.5, 0.3008]], "relaxed_in": "r²SCAN", "starting_structure": "a calculated one from the Alexandria database"}, "values": {"plasma_frequency_eV": 4.49, "rms_fermi_velocity_1e5_m_per_s": 3.61, "resistivity_times_mean_free_path_1e-16_ohm_m2": 9.59, "lowest_plasma_frequency_eV": 3.67, "highest_plasma_frequency_eV": 4.85, "resistivity_times_mean_free_path_along_best_axis_1e-16_ohm_m2": 8.47, "resistivity_times_mean_free_path_along_worst_axis_1e-16_ohm_m2": 13.0, "spin_polarisation_of_current_percent": -5}, "ground_state": {"method": "r²SCAN", "program": "dft", "energy_above_hull_meV_per_atom": 36, "magnetic_order": "ferrimagnetic"}, "notes_on_the_results": {"notes": ["The plasma frequency is 4.85 eV in the ab plane and 3.67 along c, with a root mean square of 4.49.", "The resistivity times λ is 8.47 × 10⁻¹⁶ Ω m² in the ab plane and 13.0 along c, with a harmonic mean of 9.59.", "The mean plasma frequency is 3.09 eV for the majority spin and 3.26 eV for the minority spin, which add in squares. In these sums the two spins have 0.42 and 0.39 states per eV and atom, with root-mean-square velocities of 3.45 and 3.77 × 10⁵ m/s. With one relaxation time, the current's spin polarisation is 5%, in favour of the minority spin."]}, "run_times": {"this_property": ["r²SCAN single point with band energies, 34 runs (20 atoms, 324 k-points, spin-polarised): from 46 s (bands at 40 k-points) to 1.9 min (bands at 260 k-points) on 16 vCPUs (AMD EPYC), summing to 48 min.", "BoltzTraP2, band interpolation and Boltzmann transport, 5 runs (20 atoms, 42 bands): from 6 s (40 irreducible k-points) to 33 s (1,300 irreducible k-points) on 4 vCPUs (AMD EPYC), summing to 75 s.", "BoltzTraP2, band interpolation and Boltzmann transport (20 atoms, 42 bands, 3,582 irreducible k-points): 94 s on 32 vCPUs (AMD EPYC).", "Together these used 14 vCPU-hours."]}}